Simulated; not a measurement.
{"reaction": "GeH3Et → GeH2Et + H", "what": "Loss of H from ethylgermane as a radical, in the gas", "ligands": {"Et": "ethyl"}, "about": "Each species is calculated as one uncharged molecule in vacuum, in its lowest form found, whatever its form in a real solid, liquid or vapour. Molecules are chosen to fill series, and some have never been made.", "series": ["Loss of H from MH3Et as a radical, in the gas", "Loss of X from GeEtX3 as a radical, in the gas", "Loss of H from GeH3Z as a radical, in the gas", "Loss of H from GeHₙEt₄₋ₙ as a radical, in the gas"], "method": {"program": "The DFT code, in Gaussian basis sets, with all electrons and scalar relativity (X2C).", "structures": "Shapes, conformers and spins were searched with the learned potential OrbMol-v2. The lowest few of each spin were then relaxed in PBE0-D3(BJ), which also gave the harmonic vibrations. That used x2c-TZVPPall on C and H, and the energies' basis on other atoms.", "energies": "Single points on those structures, each with a search for lower electronic states, in x2c-TZVPPall (quadruple zeta from K on) with added diffuse functions, and with no counterpoise correction. Open shells are unrestricted, and so is a singlet where that lowers it. Each species has the spin that is lowest in ωB97M-V, which is the main method. ωB97M(2) is a double hybrid.", "CCSD(T)": "On restricted Hartree–Fock orbitals, in x2c-TZVPPall, plus MP2's change on going to x2c-QZVPPall with added diffuse functions. Hf to Hg instead have cc-pwCVTZ-PP and cc-pwCVQZ-PP, with core potentials. The valence is correlated, with any shells just under it, and the rest is frozen. It isn't extrapolated to a complete basis.", "thermal_terms": "An ideal gas at 1 bar, of rigid rotors with PBE0-D3(BJ)'s unscaled harmonic vibrations. The entropy of modes under about 100 cm⁻¹ is damped by Grimme's formula. Only one conformer counts, so entropies and free energies of floppy molecules are rough. All the methods share these terms, and the spin–orbit shift.", "charges_and_bond_orders": "Intrinsic charges and spin populations come from the DFT code's own form of intrinsic atomic orbitals, and bond orders are Wiberg–Mayer indices in similar orbitals.", "spin_orbit_coupling": "Only degenerate radicals' first-order lowering is counted, from their PBE0 orbitals, or for a free atom from the DFT code's built-in PBE atom."}, "check_against_measurements": "On 36 measured main-group bond enthalpies (nearly all to H, halogens or alkyls, and none of them to Ga or In), ωB97M-V is off by a mean of 10 kJ/mol (3.1%), and passes the marks that were set beforehand. Its changes between like molecules are 18% off, and 40 of the 40 clear ones have the right sign. The other methods' mean errors are PBE0-D3(BJ) 4.7% on 39, r²SCAN-D4 5.4% on 39, ωB97M(2) 3.3%, CCSD(T) 3.3% on 38. Cases that the two ωB97M functionals were probably fitted to don't count for those.", "check_of_the_search": "Of 139 random reactions that were searched again, with 2.5 times the effort and other random starts, 0 of 263 species and 2 of 32 saddles came out over 4 kJ/mol lower. The largest fall in a barrier was 41 kJ/mol (13%). The reaction enthalpies moved by a mean of 0.1 kJ/mol (0.04%). That leaves out 1 whose repeat hadn't ended.", "products_less_reactants": {"enthalpy_at_298_K_kJ_per_mol": {"ωB97M-V": 351.9, "PBE0-D3(BJ)": 341.6, "r²SCAN-D4": 343.5, "ωB97M(2)": 357.0, "CCSD(T)": 357.6}, "agreement": "The 5 values agree on its sign. They span 16 kJ/mol, or 5% of ωB97M-V's.", "its_parts_kJ_per_mol": {"ωB97M-V electronic energy": 370.2, "spin–orbit shift": 0.0, "PBE0-D3(BJ) zero-point energy": -24.3, "heating to 298 K": 5.9}, "PBE0-D3(BJ)_entropy_at_298_K_J_per_mol_K": 119, "ωB97M-V_Gibbs_energy_at_1_bar_kJ_per_mol": {"298 K": 316, "500 K": 292, "700 K": 266}, "D3(BJ)_dispersion's_part_of_PBE0's_value_kJ_per_mol": 1.0}, "the_broken_bond_in_PBE0-D3(BJ)": {"ligand": "H", "distances_Å": {"Ge–H": 1.532}, "bond_order": 0.96, "relaxed_force_constant_N_per_m": 264, "ligand's_intrinsic_charge_e": -0.1, "ligand's_Bader_charge_e": -0.36, "electronic_energy_to_part_the_unrelaxed_fragments_kJ_per_mol": 360, "their_relaxation_afterwards_kJ_per_mol": {"the rest": -1, "the ligand": 0}}, "ceilings_on_the_rate": {"method": "A rough ceiling, as no path was searched: the equilibrium constant, times the rate at which the two products would rejoin if every collision of hard spheres 5 Å across did so, and at most kT/h. A barrier to rejoining, a change of spin or the need to line up makes the real rate lower, perhaps by powers of ten. It's the forward rate alone, in the high-pressure limit, so a small molecule at a reactor's pressure can be far slower, and a surface far faster. The rates aren't checked against measurements, and an error of 10 kJ/mol changes one 8-fold at 300 °C. The methods share their entropies, whose error can be tenfold too, and isn't in the spread.", "200 °C": {"log10_of_the_rate_per_s": {"ωB97M-V": -22.0, "PBE0-D3(BJ)": -20.8, "r²SCAN-D4": -21.1, "ωB97M(2)": -22.6, "CCSD(T)": -22.6}, "spread_across_methods_in_powers_of_ten": 1.8, "in_ωB97M-V": {"set_by": "the products' parting", "ΔH_kJ_per_mol": 354, "log10_of_the_prefactor_of_exp(−ΔH/RT)_per_s": 17.1}}, "300 °C": {"log10_of_the_rate_per_s": {"ωB97M-V": -15.2, "PBE0-D3(BJ)": -14.3, "r²SCAN-D4": -14.4, "ωB97M(2)": -15.7, "CCSD(T)": -15.7}, "spread_across_methods_in_powers_of_ten": 1.5, "in_ωB97M-V": {"set_by": "the products' parting", "ΔH_kJ_per_mol": 355, "log10_of_the_prefactor_of_exp(−ΔH/RT)_per_s": 17.2}}, "400 °C": {"log10_of_the_rate_per_s": {"ωB97M-V": -10.4, "PBE0-D3(BJ)": -9.6, "r²SCAN-D4": -9.8, "ωB97M(2)": -10.8, "CCSD(T)": -10.9}, "spread_across_methods_in_powers_of_ten": 1.2, "in_ωB97M-V": {"set_by": "the products' parting", "ΔH_kJ_per_mol": 356, "log10_of_the_prefactor_of_exp(−ΔH/RT)_per_s": 17.2}}}, "species": [{"species": "GeH3Et", "name": "ethylgermane", "formula": "C2H8Ge", "spin": "singlet", "starts_relaxed": {"by the learned potential": 16, "by DFT, until clearly higher": 2}, "in_PBE0-D3(BJ)": {"bonds_to_the_centre": [{"ligand": "H", "count": 3, "distances_Å": {"Ge–H": 1.532}, "bond_order": 0.96, "relaxed_force_constant_N_per_m": 264, "ligand's_intrinsic_charge_e": -0.1}, {"ligand": "Et", "count": 1, "distances_Å": {"Ge–C": 1.953}, "bond_order": 0.94, "relaxed_force_constant_N_per_m": 254, "ligand's_intrinsic_charge_e": -0.2}], "angles_degrees": {"C–Ge–H": [110, 111], "H–Ge–H": [108, 109]}, "centre's_charge_e": {"intrinsic": 0.49, "Bader": 1.41}, "dipole_moment_D": 0.87, "highest_filled_level_eV": -8.27, "orbital_gap_eV": 8.06, "zero_point_energy_kJ_per_mol": 232.0, "entropy_at_298_K_J_per_mol_K": 311, "strongest_harmonic_infrared_bands_[cm⁻¹,km/mol]": [[741, 36], [836, 152], [891, 59], [2132, 224], [2140, 151]], "atoms_Å": "Ge 0.000 0.000 0.000; H 1.159 0.868 0.500; H -0.510 0.594 -1.317; H 0.529 -1.410 -0.271; C -1.989 1.360 1.619; C -1.435 -0.026 1.324; H -1.215 2.025 2.008; H -2.398 1.826 0.720; H -2.791 1.321 2.361; H -2.219 -0.688 0.949; H -1.042 -0.490 2.232"}}, {"species": "GeH2Et", "name": "ethyldihydridogermanium", "formula": "C2H7Ge", "spin": "doublet", "⟨S²⟩_in_ωB97M-V": 0.751, "starts_relaxed": {"by the learned potential": 24, "by DFT, until clearly higher": 3}, "in_PBE0-D3(BJ)": {"bonds_to_the_centre": [{"ligand": "H", "count": 2, "distances_Å": {"Ge–H": 1.541}, "bond_order": 0.96, "relaxed_force_constant_N_per_m": 249, "ligand's_intrinsic_charge_e": -0.09}, {"ligand": "Et", "count": 1, "distances_Å": {"Ge–C": 1.963}, "bond_order": 0.95, "relaxed_force_constant_N_per_m": 235, "ligand's_intrinsic_charge_e": -0.18}], "angles_degrees": {"C–Ge–H": [111], "H–Ge–H": [109]}, "centre's_charge_e": {"intrinsic": 0.36, "Bader": 1.01}, "centre's_intrinsic_spin_population": 0.93, "dipole_moment_D": 1.06, "highest_filled_level_eV": -5.81, "orbital_gap_eV": 3.38, "zero_point_energy_kJ_per_mol": 207.8, "entropy_at_298_K_J_per_mol_K": 315, "strongest_harmonic_infrared_bands_[cm⁻¹,km/mol]": [[633, 25], [848, 69], [2060, 105], [2090, 176], [3034, 34]], "atoms_Å": "Ge 0.000 0.000 0.000; H 0.655 1.368 -0.273; H -1.451 0.227 0.466; C -0.710 -0.504 -2.769; C 0.049 -1.129 -1.605; H -1.762 -0.348 -2.524; H -0.669 -1.147 -3.654; H -0.290 0.465 -3.047; H 1.097 -1.293 -1.862; H -0.372 -2.101 -1.340"}}, {"species": "H", "name": "hydrogen atom", "formula": "H", "smiles": "[H]", "spin": "doublet", "⟨S²⟩_in_ωB97M-V": 0.75}], "run_times": ["search over shapes, conformers and spins, with the learned potential OrbMol-v2, 2 runs (10 to 11 atoms): 30 to 40 s each on 4 vCPUs (AMD EPYC).", "PBE0-D3(BJ) relaxations and vibrations, in the DFT code, 3 runs (1 to 11 atoms): 4 to 120 s each on 4 vCPUs (AMD EPYC, Intel Xeon).", "single points in four functionals, with PBE0's charges and bond orders, in the DFT code, 3 runs (1 to 11 atoms): 7 to 80 s each on 4 vCPUs (AMD EPYC, Intel Xeon).", "CCSD(T) in a triple-zeta basis, and MP2 in a quadruple-zeta one, in the DFT code, 2 runs (10 to 11 atoms): 32 to 91 s each on 8 vCPUs (AMD EPYC).", "CCSD(T) in a triple-zeta basis, and MP2 in a quadruple-zeta one, in the DFT code (1 atoms): 2 s on 4 vCPUs (AMD EPYC).", "PBE0-D3(BJ) single points of the two unrelaxed fragments, in the DFT code (10 atoms): 6 s on 4 vCPUs (AMD EPYC)."]}